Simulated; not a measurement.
{"formula": "Y2GeTe4", "space_group": "C2/m", "property": "lattice thermal conductivity", "of": {"temperature_K": 300}, "method": {"name": "the phonons' Boltzmann equation with three-phonon, four-phonon and isotope scattering, and wave-like tunnelling between branches, on forces from r²SCAN+rVV10", "program": "The DFT code, phono3py 4.13 and FourPhonon 1.3, with our own scripts for the force constants", "known_error": "In our test of r²SCAN near 300 K on 7 crystals with such strongly damped phonons, it was typically a factor of 1.4 from the measured value, and mostly too low."}, "notes": ["The crystal is taken as perfectly ordered, and any mixing of its elements on one kind of site, as in a solid solution, would usually lower the conductivity, and greatly if their masses differ widely.", "The conductivity is a mean over directions, for the perfect lattice as it is at 0 K, whether or not that survives to this temperature.", "The force constants were fitted to the forces in 206 randomly displaced supercells, with Born charges found by perturbation theory with r²SCAN.", "The strongest bonds set the cubic forces' share, which says little of a loosely held atom.", "The carriers' medians are weighted by the heat that each mode carries, and that of the free path needn't be the product of the other two. These medians follow whichever modes still carry the heat, so more scattering can raise them.", "Branches are counted from the lowest at each wavevector.", "The phonons' mesh has 1,530 wavevectors, and a listed mode's share of the heat is that of all its equivalent wavevectors together. The modes nearest Γ also stand for the longer waves that the mesh misses, so their shares, and those of the lowest frequencies, depend on the mesh.", "Tunnelling between branches is in the conductivity, and is left out of the shares of the heat and of the medians.", "An element's sites are numbered in the order in which the structure lists them.", "Wavevectors q are in the reciprocal axes of the conventional cell.", "The values leave out spin–orbit coupling.", "The remaining notes are on the crystal's structure and ground state.", "Without spin–orbit coupling, a narrow gap in r²SCAN+rVV10 of a compound of Sb, Te, Hg or Tl can be too wide as well as too narrow.", "With spin–orbit coupling a gap in r²SCAN+rVV10 is usually too narrow, so it needn't be nearer the real one than the gap without."], "caution": "Some of these results are doubtful; see the notes after them.", "values": {"conductivity_W_per_m_K": 0.86, "conductivity_by_axis_W_per_m_K": {"a": 0.77, "b": 0.99, "c": 0.78}, "principal_conductivities_W_per_m_K": [0.75, 0.83, 0.99], "isotopically_pure_conductivity_W_per_m_K": 0.86, "conductivity_in_100_nm_grains_W_per_m_K": 0.71, "conductivity_by_axis_within_one_100_nm_grain_W_per_m_K": {"a": 0.65, "b": 0.84, "c": 0.61}, "frequency_below_which_heat_is_carried_in_100_nm_grains_cm-1": {"50%": 37, "90%": 139}, "percent_of_heat_by_the_lowest_three_branches_in_100_nm_grains": 64, "lattice_thermal_diffusivity_mm2_per_s": 0.69, "isochoric_heat_capacity_MJ_per_m3_K": 1.24, "heat_carriers": {"median_free_path_nm": 11, "median_speed_km_per_s": 1.7, "median_lifetime_ps": 5.8, "percent_of_heat_capacity_that_carries_half_the_heat": 0.99}, "frequency_below_which_heat_is_carried_cm-1": {"50%": 29, "90%": 109}, "percent_of_heat_by_frequency_cm-1": {"0 to 20": 33, "20 to 40": 30, "40 to 60": 13, "60 to 80": 8, "80 to 100": 5, "100 to 120": 3, "120 to 140": 1, "140 to 160": 3, "over 160": 4}, "percent_of_heat_by_branch": {"1": 24, "2": 29, "3": 19, "4": 3, "5": 3, "6": 2, "7 to 21": 20}, "modes_that_carry_the_most_heat": [{"branch": 1, "at": "q = (0, 1/17, 0)", "equivalent_wavevectors": 2, "frequency_cm-1": 8, "speed_km_per_s": 1.8, "lifetime_ps": 150, "percent_of_heat": 2.8}, {"branch": 2, "at": "q = (1/5, 0, −1/9)", "equivalent_wavevectors": 2, "frequency_cm-1": 10, "speed_km_per_s": 1.8, "lifetime_ps": 120, "percent_of_heat": 2.5}, {"branch": 3, "at": "q = (0, 0, 1/9)", "equivalent_wavevectors": 2, "frequency_cm-1": 18, "speed_km_per_s": 3.2, "lifetime_ps": 31, "percent_of_heat": 2.2}, {"branch": 2, "at": "q = (0, 1/17, 1/9)", "equivalent_wavevectors": 4, "frequency_cm-1": 15, "speed_km_per_s": 2.0, "lifetime_ps": 39, "percent_of_heat": 1.7}, {"branch": 1, "at": "q = (0, 0, 1/9)", "equivalent_wavevectors": 2, "frequency_cm-1": 11, "speed_km_per_s": 2.1, "lifetime_ps": 57, "percent_of_heat": 1.7}, {"branch": 1, "at": "q = (1/5, 1/17, 0)", "equivalent_wavevectors": 4, "frequency_cm-1": 12, "speed_km_per_s": 1.9, "lifetime_ps": 40, "percent_of_heat": 1.5}, {"branch": 3, "at": "q = (0, 1/17, 0)", "equivalent_wavevectors": 2, "frequency_cm-1": 16, "speed_km_per_s": 3.5, "lifetime_ps": 19, "percent_of_heat": 1.4}, {"branch": 3, "at": "q = (1/5, 0, −1/9)", "equivalent_wavevectors": 2, "frequency_cm-1": 19, "speed_km_per_s": 3.5, "lifetime_ps": 17, "percent_of_heat": 1.4}], "heat_capacity_weighted_anharmonic_linewidth_percent_of_frequency": 6.0, "cubic_forces_at_classical_thermal_displacements_percent_of_harmonic": 22, "four_phonon_percent_of_heat_carrying_phonons_scattering": 15, "tunnelling_percent_of_conductivity": 21}, "structure": {"cell": {"a": 15.7, "b": 4.319, "c": 7.574, "beta": 117.35}, "sites": [["Y", "4i", 0.2629, 0, 0.2776], ["Ge", "2a", 0, 0, 0], ["Te", "4i", 0.1155, 0, 0.4425], ["Te", "4i", 0.371, 0, 0.0257]], "relaxed_in": "r²SCAN+rVV10", "starting_structure": "a calculated one from the Alexandria database"}, "ground_state": {"method": "r²SCAN+rVV10", "program": "dft", "energy_above_hull_meV_per_atom": 72, "magnetic_order": "none"}, "notes_on_the_results": {"notes": ["The direction of the lowest principal value lies 28° from a.", "The conductivity would be 16% higher without four-phonon scattering, and unchanged in the relaxation-time approximation.", "Our own correction for the longest sound waves, which phono3py's mesh samples poorly, gives 10% of the conductivity.", "The grains' walls are taken to scatter every phonon. The conductivity in grains includes 0.18 W/(m K) of tunnelling, which was calculated again with the walls' scattering added to the modes' widths. The values by axis within one grain include tunnelling.", "Tunnelling isn't calculated again for the mean values without four-phonon scattering and with one isotope of each element, but is held at 0.18 W/(m K).", "By the fitted force constants, the lowest optical mode at Γ is 41 cm⁻¹, moving the atoms mostly along b, with 89% of its kinetic energy on Ge; and the lowest mode of the waves that double the cell, at q = (1, 0, 1/2), is 17 cm⁻¹, moving the atoms mostly along b, with 45% of its kinetic energy on Te (26% on Te1 and 20% on Te2), 36% on Ge and 19% on Y. Under 40 cm⁻¹ the fit can be off by tens of cm⁻¹, and can hide a weak instability. A mode can be low because its atoms are heavy, so these shares needn't show which atom is held most loosely.", "At 300 K its phonons are strongly damped. Heat then also shifts their frequencies, which is left out, and can change the value by a third or more.", "A separate calculation of its harmonic spectrum, by frozen waves, found no imaginary mode at its own wavevectors."]}, "run_times": {"this_property": ["Drawing of randomly displaced supercells: 1 s on 4 vCPUs (AMD EPYC).", "r²SCAN+rVV10 single point, 134 runs: from 5 s to 22 s (both of those: 28 atoms, 2×2×2 k-mesh) on 16 vCPUs, summing to 24 min.", "r²SCAN+rVV10 single point, 76 runs: from 7 s (21 atoms, 2×2×2 k-mesh) to 13 s (35 atoms, 4 k-points) on 4 vCPUs (AMD EPYC), summing to 13 min.", "r²SCAN DFPT permittivity and Born charges with their ground state (7 atoms, 96 k-points, further k-points of its own for the field's response): 31 s on 16 vCPUs (AMD EPYC).", "phono3py and FourPhonon, phonon Boltzmann transport with three-phonon scattering and randomly sampled four-phonon processes, after a fit of force constants to given forces (7 atoms, 1,530 three-phonon q-points): 6.4 min on 16 vCPUs (Intel Xeon).", "Together these used 9.1 vCPU-hours."]}}